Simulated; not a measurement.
{"formula": "Zr6MnS2", "space_group": "P-62m", "property": "orbital make-up of the electronic states", "method": {"name": "r²SCAN, with Löwdin's projections of the states", "program": "our DFT code", "known_error": "In our tests on 61 crystals, our DFT code and VASP agreed within 0.05 eV on a centre and 1 point on a share nine times in ten, but another choice of orbitals often changes a share by 10 to 60% of itself, and typically moves a centre by 0.1 eV, or by 0.3 for an early metal's d and 0.7 for a metal's p."}, "notes": ["Our DFT code projects the states on free atoms' orbitals, made orthogonal by Löwdin's method, and our own script averages over energy, so counts and shares are approximate.", "A shell's centre is the mean energy of the middle 80% of its filled states, over all its element's atoms, and its marks are the means around their 10% and 90% points. Its count includes its share of the bonds, so a formally empty shell has one too.", "Energies are from the Fermi level, and states are counted down to −12 eV, or −17 for Zr 4d and S 3p. A shell may have gaps between its marks, so its centre is a mean and needn't be a level. Weight in a distant band can pull a mark far out, and the centre too.", "Densities of states are of both spins, and are converged to about 5%, except beside narrow peaks and in dips. Those at the Fermi level are averaged over about 0.1 eV, so beside a steep edge they take in its tail.", "The rest of the states lies in shells that aren't named, such as most elements' outer s, or in no orbital, as between the atoms. Most metals' empty p shells aren't projected on, so their neighbours' counts and shares take in part of that weight.", "The remaining notes are on the crystal's structure and ground state.", "r²SCAN can give a metal moments that are too large, or that the real one lacks, and can choose the wrong order."], "values": {"filled_shells": {"Zr 4d": {"electrons_per_atom": 3.2, "centre_eV": -1.87, "lower_mark_eV": -5.5, "upper_mark_eV": -0.4}, "Mn 3d": {"electrons_per_atom": 5.8, "centre_eV": -2.29, "lower_mark_eV": -3.1, "upper_mark_eV": -0.7}, "S 3p": {"electrons_per_atom": 4.5, "centre_eV": -5.82, "lower_mark_eV": -6.7, "upper_mark_eV": -4.0}}, "states_at_the_fermi_level_per_eV_per_atom": 0.7, "mean_states_per_eV_per_atom_in_ranges_from_the_fermi_level": {"−1.5 to 0 eV": 0.91, "−0.3 to 0 eV": 0.74, "0 to 0.3 eV": 0.58, "0 to 1.5 eV": 0.68}, "shares_at_the_fermi_level_percent": {"Zr 4d": 74, "Mn 3d": 14, "S 3p": 2, "the rest": 10}, "states_at_the_fermi_level_per_eV_per_atom_of_its_element": {"Zr 4d": 0.78, "Mn 3d": 0.88, "S 3p": 0.065}}, "structure": {"cell": {"a": 7.317, "c": 3.625}, "sites": [["Zr", "3f", 0.4208, 0, 0], ["Zr", "3g", 0.7475, 0, 0.5], ["Mn", "1a", 0, 0, 0], ["S", "2d", "1/3", "2/3", 0.5]], "relaxed_in": "r²SCAN", "starting_structure": "a calculated one from the Alexandria database"}, "ground_state": {"method": "r²SCAN", "program": "our DFT code", "energy_above_hull_meV_per_atom": 117, "magnetic_order": "antiferromagnetic"}, "notes_on_the_results": {"notes": ["Within 1.5 eV of the Fermi level the density of states, per eV and atom and averaged over about 0.1 eV, is highest (1.19) at −1.25 eV. It stays above half of that from −2.38 to +0.13 eV, which reaches beyond those 1.5 eV. Within 1.5 eV of the Fermi level it is lowest (0.49) at +0.25 eV."]}, "run_times": {"this_property": ["Our DFT code, r²SCAN single point with density of states (18 atoms, 150 k-points, 972-point k-mesh for the density of states, spin-polarised): 94 s on 16 vCPUs (AMD EPYC)."]}}